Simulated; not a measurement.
{"formula": "Ag2CrO4", "space_group": "Pnma", "property": "relaxed structure and ground state", "method": {"name": "r²SCANh", "program": "dft", "in_general": "The crystal is relaxed with density functional theory in a plane-wave PAW code, using r²SCANh, a hybrid of r²SCAN with a tenth of exact exchange, with spin. DFT starts from a learned potential's guess (PET-MAD or PET-OMat) where that lies near the starting structure, and from the starting structure too where the guess goes far. A few collinear magnetic orders are tried wherever a moment survives, and the relaxation keeps the starting symmetry unless such an order lowers it. All this is at 0 K, for perfectly ordered crystals, without zero-point energy, spin–orbit coupling, a Hubbard U or long-range dispersion forces. Here r²SCAN relaxes each crystal first and searches its magnetic orders. r²SCANh then relaxes it again on a coarser k-mesh, and its energy is corrected to the usual mesh by the change that r²SCAN shows between the two. That leaves an error of about 2 meV per atom in an insulator, and up to 20 in a metal. Where both functionals give a crystal no moments and a gap of over 0.15 eV, and r²SCAN shows that the coarser mesh displaces its structure, that is corrected in the same way."}, "values": {"volume_Å3_per_atom": 13.78, "density_g_per_cm3": 5.71, "formation_energy_eV_per_atom": -1.078, "band_gap_eV": 2.38, "least_direct_gap_eV": 2.45, "magnetic_order": "none"}, "structure": {"cell": {"a": 10.069, "b": 6.947, "c": 5.518}, "sites": [["Ag", "4a", 0, 0, 0], ["Ag", "4c", 0.1355, 0.25, 0.5059], ["Cr", "4c", 0.3179, 0.25, 0.0207], ["O", "4c", 0.1556, 0.25, 0.075], ["O", "4c", 0.3495, 0.25, 0.7303], ["O", "8d", 0.1157, 0.5583, 0.6455]], "relaxed_in": "r²SCANh", "starting_structure": "a measured one from the Crystallography Open Database", "before_relaxation": {"space_group": "Pnma", "cell": {"a": 10.063, "b": 7.029, "c": 5.54}, "sites": [["Ag", "4a", 0, 0, 0], ["Ag", "4c", 0.134, 0.25, 0.4967], ["Cr", "4c", 0.3161, 0.25, 0.0161], ["O", "4c", 0.1506, 0.25, 0.0677], ["O", "4c", 0.3502, 0.25, 0.7211], ["O", "8d", 0.1155, 0.5647, 0.6417]]}}, "measured": ["Measured at an unlisted temperature: a = 10.063 Å, b = 7.029 Å and c = 5.540 Å (Hackert and Jacobson, Journal of Solid State Chemistry, 1971; COD 1509782). The relaxed volume is 1.5% smaller. In the measured cell, the relaxed fractional coordinates put every atom within 0.07 Å of its measured place."], "notes_on_the_results": {"notes": ["Relaxed Ag₂CrO₄: space group Pnma, 28 atoms in the primitive cell, 13.78 Å³ per atom, 5.71 g/cm³", "Neighbours: Ag1 has 6 O (2 at 2.31, 2 at 2.38 and 2 at 2.63 Å) [AgO₆ octahedron, uneven bonds, angles 87 to 93°]. Ag2 has 6 O (4 at 2.29 to 2.48 and 2 at 2.98 Å) [2 more O at 3.15 to 3.23 Å]. Cr has 4 O (1 at 1.63, 2 at 1.64 and 1 at 1.66 Å) [CrO₄ tetrahedron]. O1 has 1 Cr at 1.66 Å and 3 Ag (2 at 2.38 and 1 at 2.39 Å). O2 has 1 Cr at 1.63 Å and 3 Ag (1 at 2.48 and 2 at 2.63 Å). O3 has 1 Cr at 1.64 Å and 3 Ag (1 at 2.29, 1 at 2.31 and 1 at 2.98 Å). The shortest Ag–Cr distance is 3.20 Å and Ag–Ag 3.47 Å.", "DFT ends in this structure both from the starting structure and from a learned potential's guess. Those two relaxations were in r²SCAN, from whose result r²SCANh went on.", "Formation energy: −1.078 eV per atom, from fcc Ag (space group Fm-3m), antiferromagnetic bcc Cr (space group Im-3m) and O₂ molecules.", "Magnetism: no moments. No lower state with moments came from a search in r²SCAN, or from a start with high spins in r²SCANh.", "r²SCAN had relaxed the crystal to 13.70 Å³ per atom.", "Band gap (r²SCANh): 2.38 eV, indirect, from Γ to the zone-boundary point k = (0, 0.5, 0.5). The least direct gap is 2.45 eV, at a point near k = (0, 0, 0.3). On this structure r²SCAN's gap is 1.64 eV, and its least direct gap is 1.71 eV. Here k is in the reciprocal axes of the conventional cell."]}, "run_times": {"this_calculation": ["The learned potential PET-OMat, first guess at the structure, which DFT may not use (28 atoms): 11 s on 4 vCPUs (AMD EPYC).", "r²SCAN single point, 3 runs (28 atoms): from 13 s (18 k-points) to 32 s (24 k-points, spin-polarised) on 4 vCPUs, summing to 73 s.", "r²SCAN single point, 2 runs (28 atoms, 108 k-points): 10 to 11 s each on 16 vCPUs (AMD EPYC).", "r²SCAN relaxation, 2 runs (28 atoms): 8 s (18 k-points, 5 steps) and 14 s (24 k-points, 7 steps) on 16 vCPUs (AMD EPYC).", "r²SCANh single point, 2 runs (28 atoms, 18 k-points): 27 s and 53 s (spin-polarised) on 16 vCPUs.", "PBEsol+U single point (28 atoms, 8 k-points, spin-polarised): 18 s on 4 vCPUs (Intel Xeon).", "r²SCANh single point (28 atoms, 18 k-points, spin-polarised): 7.4 min on 16 vCPUs (Intel Xeon).", "r²SCANh relaxation (28 atoms, 18 k-points, 5 steps): 66 s on 16 vCPUs (AMD EPYC).", "r²SCAN single point with band energies, 2 runs (28 atoms, 24 k-points): 7 s (bands at 24 k-points) and 13 s (bands at 53 k-points) on 16 vCPUs (AMD EPYC).", "r²SCANh single point with band energies (28 atoms, 24 k-points, bands at 3 k-points): 42 s on 16 vCPUs (AMD EPYC).", "Together these used 3.2 vCPU-hours."]}}